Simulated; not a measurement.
{"formula": "CaMg14CoO16", "space_group": "P4/mmm", "property": "effective masses", "method": {"name": "r²SCAN+U without spin–orbit coupling or phonons, as the bare bands' conductivity masses, averaged over each edge's carriers at 300 K", "program": "The DFT code and BoltzTraP2 26.3.1"}, "notes": ["A carrier's mass is the harmonic mean over directions.", "The distance to the next band is the least at one k-point, among the states within 0.1 eV of the edge.", "The masses are averaged over magnetic domains.", "The moments are held in their order, which a real crystal may have lost at 300 K. Another order, even of nearly the same energy, can halve or double a heavy mass.", "Values are capped at 50 mₑ. A heavier mass is only rough, and the interpolation's noise can make it far too light.", "The calculated cell is nearly 32 copies of a smaller one. That folds the bands, so the next band can be the same one, brought from another wavevector.", "These masses can depend strongly on the U, and with the same U two codes differed by a quarter in one of our tests. Real carriers in such a crystal may hop as small polarons, which are left out.", "The remaining notes are on the crystal's structure and ground state.", "In our tests on oxides, the gap in r²SCAN with a U missed measured ones by 0.5 eV on average, and was about as often too wide as too narrow.", "r²SCAN+U can choose the wrong magnetic order, or give one to a crystal that really has none."], "caution": "Some of these results are doubtful; see the notes after them.", "values": {"electron_mass_mₑ": "over 50", "electron_masses_by_direction_mₑ": {"in the ab plane": "over 50", "along c": "over 50"}, "electron_density_of_states_mass_mₑ": 21, "effective_density_of_conduction_states_at_300_K_per_cm3": 2.4e+21, "distance_to_the_next_conduction_band_of_its_spin_eV": 0.91, "hole_mass_mₑ": 13, "hole_masses_by_direction_mₑ": {"in the ab plane": "over 50", "along c": 4.8}, "hole_density_of_states_mass_mₑ": 12, "effective_density_of_valence_states_at_300_K_per_cm3": 9.8e+20, "distance_to_the_next_valence_band_of_its_spin_eV": 0.0}, "structure": {"cell": {"a": 8.498, "c": 4.273}, "sites": [["Ca", "1a", 0, 0, 0], ["Mg", "2f", 0, 0.5, 0], ["Mg", "4j", 0.2535, 0.2535, 0], ["Mg", "4m", 0.256, 0, 0.5], ["Mg", "4o", 0.2509, 0.5, 0.5], ["Co", "1c", 0.5, 0.5, 0], ["O", "1b", 0, 0, 0.5], ["O", "1d", 0.5, 0.5, 0.5], ["O", "2e", 0, 0.5, 0.5], ["O", "4k", 0.2505, 0.2505, 0.5], ["O", "4l", 0.2636, 0, 0], ["O", "4n", 0.2496, 0.5, 0]], "relaxed_in": "r²SCAN+U (U = 2.3 eV on Co)", "starting_structure": "a calculated one from the Materials Project"}, "ground_state": {"method": "r²SCAN+U", "program": "dft", "energy_above_hull_meV_per_atom": 37, "magnetic_order": "antiferromagnetic"}, "notes_on_the_results": {"notes": ["Electrons: 2100 mₑ in the ab plane and 250 along c, with a harmonic mean of 620. Their density-of-states mass, with all bands and valleys, is 20.8 mₑ. At the edge's own wavevector, the next band of its spin lies 1.28 eV higher. Among the states within 0.1 eV of the edge, that vertical distance falls to about 0.91 eV.", "Holes: 69 mₑ in the ab plane and 4.76 along c, with a harmonic mean of 12.6. Their density-of-states mass, with all bands and valleys, is 11.5 mₑ. At the edge's own wavevector, the next band of its spin lies 0.09 eV lower. Among the states within 0.1 eV of the edge, that vertical distance falls to zero."], "on_the_method": {"known_error": "We have no test on magnets or on bands as narrow as its electrons' and holes', whose masses depend strongly on the functional and the U, and whose real carriers often hop as small polarons."}}, "run_times": {"this_property": ["r²SCAN+U single point with band energies, 8 runs (64 atoms, 54 k-points, spin-polarised): from 73 s (bands at 32 k-points) to 3.4 min (bands at 220 k-points) on 16 vCPUs, summing to 21 min.", "BoltzTraP2, band interpolation and Boltzmann transport (64 atoms, 10 bands, 444 irreducible k-points): 4 s on 4 vCPUs (Intel Xeon).", "Together these used 5.5 vCPU-hours."]}}